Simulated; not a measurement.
{"formula": "LiTa3O8", "space_group": "P2_1/c", "property": "lattice thermal conductivity", "of": {"temperature_K": 600}, "method": {"name": "the phonons' Boltzmann equation with three-phonon, four-phonon and isotope scattering, and wave-like tunnelling between branches, on forces from r²SCAN", "program": "The DFT code, phono3py 4.13 and FourPhonon 1.3, with our own scripts for the force constants", "known_error": "In our test of r²SCAN near 300 K on 7 crystals with such strongly damped phonons, it was typically a factor of 1.4 from the measured value, and mostly too low."}, "notes": ["The crystal is taken as perfectly ordered, and any mixing of its elements on one kind of site, as in a solid solution, would usually lower the conductivity, and greatly if their masses differ widely.", "The conductivity is a mean over directions, for the perfect lattice as it is at 0 K, whether or not that survives to this temperature.", "The force constants were fitted to the forces in 70 randomly displaced supercells, with Born charges found by perturbation theory with r²SCAN.", "The strongest bonds set the cubic forces' share, which says little of a loosely held atom.", "The carriers' medians are weighted by the heat that each mode carries, and that of the free path needn't be the product of the other two. These medians follow whichever modes still carry the heat, so more scattering can raise them.", "Branches are counted from the lowest at each wavevector.", "The phonons' mesh has 105 wavevectors, and a listed mode's share of the heat is that of all its equivalent wavevectors together. The modes nearest Γ also stand for the longer waves that the mesh misses, so their shares, and those of the lowest frequencies, depend on the mesh.", "Tunnelling between branches is in the conductivity, and is left out of the shares of the heat and of the medians.", "An element's sites are numbered in the order in which the structure lists them.", "Wavevectors q are in the reciprocal axes of the conventional cell.", "The values leave out spin–orbit coupling.", "The remaining notes are on the crystal's structure and ground state.", "In a wide-gap oxide of Ti, V, Nb, Ta, Mo or W, the gap in r²SCAN is typically 0 to 15% below the measured edge of absorption, by our tests."], "caution": "Some of these results are doubtful; see the notes after them.", "values": {"conductivity_W_per_m_K": 2.0, "conductivity_by_axis_W_per_m_K": {"a": 1.9, "b": 2.3, "c": 1.9}, "principal_conductivities_W_per_m_K": [1.7, 2.0, 2.3], "isotopically_pure_conductivity_W_per_m_K": 2.0, "conductivity_in_100_nm_grains_W_per_m_K": 1.7, "conductivity_by_axis_within_one_100_nm_grain_W_per_m_K": {"a": 1.7, "b": 2.1, "c": 1.5}, "frequency_below_which_heat_is_carried_in_100_nm_grains_cm-1": {"50%": 55, "90%": 159}, "percent_of_heat_by_the_lowest_three_branches_in_100_nm_grains": 55, "lattice_thermal_diffusivity_mm2_per_s": 0.6, "isochoric_heat_capacity_MJ_per_m3_K": 3.32, "heat_carriers": {"median_free_path_nm": 14, "median_speed_km_per_s": 2.5, "median_lifetime_ps": 4.7, "percent_of_heat_capacity_that_carries_half_the_heat": 0.4}, "frequency_below_which_heat_is_carried_cm-1": {"50%": 45, "90%": 133}, "percent_of_heat_by_frequency_cm-1": {"0 to 50": 56, "50 to 100": 28, "100 to 150": 8, "150 to 200": 2, "200 to 250": 1, "250 to 300": 1, "300 to 350": 1, "over 350": 4}, "percent_of_heat_by_branch": {"1": 32, "2": 21, "3": 10, "4": 5, "5": 7, "6": 2, "7 to 144": 24}, "modes_that_carry_the_most_heat": [{"branch": 1, "at": "q = (0, 0, 1/3)", "equivalent_wavevectors": 2, "frequency_cm-1": 19, "speed_km_per_s": 2.5, "lifetime_ps": 78, "percent_of_heat": 9.2}, {"branch": 1, "at": "q = (0, 1/7, 0)", "equivalent_wavevectors": 2, "frequency_cm-1": 29, "speed_km_per_s": 2.9, "lifetime_ps": 18, "percent_of_heat": 3.8}, {"branch": 1, "at": "q = (1/5, 1/7, −1/3)", "equivalent_wavevectors": 4, "frequency_cm-1": 36, "speed_km_per_s": 2.4, "lifetime_ps": 14, "percent_of_heat": 3.0}, {"branch": 2, "at": "q = (1/5, 0, 0)", "equivalent_wavevectors": 2, "frequency_cm-1": 30, "speed_km_per_s": 3.0, "lifetime_ps": 15, "percent_of_heat": 3.0}, {"branch": 2, "at": "q = (0, 1/7, 1/3)", "equivalent_wavevectors": 4, "frequency_cm-1": 35, "speed_km_per_s": 2.7, "lifetime_ps": 11, "percent_of_heat": 3.0}, {"branch": 1, "at": "q = (1/5, 0, −1/3)", "equivalent_wavevectors": 2, "frequency_cm-1": 26, "speed_km_per_s": 2.5, "lifetime_ps": 18, "percent_of_heat": 2.7}, {"branch": 1, "at": "q = (0, 1/7, 1/3)", "equivalent_wavevectors": 4, "frequency_cm-1": 33, "speed_km_per_s": 2.6, "lifetime_ps": 10, "percent_of_heat": 2.7}, {"branch": 1, "at": "q = (1/5, 0, 0)", "equivalent_wavevectors": 2, "frequency_cm-1": 25, "speed_km_per_s": 2.6, "lifetime_ps": 17, "percent_of_heat": 2.5}], "heat_capacity_weighted_anharmonic_linewidth_percent_of_frequency": 7.0, "that_linewidth_without_four_phonon_scattering_percent": 4.6, "cubic_forces_at_classical_thermal_displacements_percent_of_harmonic": 20, "four_phonon_percent_of_heat_carrying_phonons_scattering": 10, "tunnelling_percent_of_conductivity": 39}, "structure": {"cell": {"a": 7.463, "b": 5.045, "c": 15.269, "beta": 107.26}, "sites": [["Li", "4e", 0.237, 0.2438, 0.0786], ["Ta", "4e", 0.0105, 0.7405, 0.1627], ["Ta", "4e", 0.2517, 0.7431, 0.4225], ["Ta", "4e", 0.498, 0.7387, 0.1666], ["O", "4e", 0.0005, 0.0634, 0.0983], ["O", "4e", 0.0854, 0.5882, 0.7844], ["O", "4e", 0.1477, 0.0652, 0.4513], ["O", "4e", 0.2345, 0.6003, 0.1545], ["O", "4e", 0.2769, 0.085, 0.8455], ["O", "4e", 0.3544, 0.6059, 0.5392], ["O", "4e", 0.4182, 0.0669, 0.2182], ["O", "4e", 0.4605, 0.5785, 0.8985]], "relaxed_in": "r²SCAN", "starting_structure": "a calculated one from the Materials Cloud three-dimensional crystals database, as copied in the data set Massive Atomic Diversity"}, "ground_state": {"method": "r²SCAN", "program": "dft", "energy_above_hull_meV_per_atom": 0, "magnetic_order": "none"}, "notes_on_the_results": {"notes": ["The direction of the lowest principal value lies 34° from the normal to b and c.", "The conductivity would be 7% higher without four-phonon scattering, and unchanged in the relaxation-time approximation.", "Our own correction for the longest sound waves, which phono3py's mesh samples poorly, gives 12% of the conductivity.", "The grains' walls are taken to scatter every phonon. The conductivity in grains includes 0.78 W/(m K) of tunnelling, which was calculated again with the walls' scattering added to the modes' widths. The values by axis within one grain include tunnelling.", "Tunnelling isn't calculated again for the mean values without four-phonon scattering and with one isotope of each element, but is held at 0.78 W/(m K).", "By the fitted force constants, the lowest optical mode at Γ is 49 cm⁻¹, moving the atoms mostly along a, with 86% of its kinetic energy on Ta (30% on Ta1 and 30% on Ta3) and 13% on O; and the lowest mode of the waves that double the cell, at q = (0, 0, 1/2), is 28 cm⁻¹, moving the atoms mostly along a, with 82% of its kinetic energy on Ta (28% on Ta3 and 27% on Ta1) and 17% on O. Under 40 cm⁻¹ the fit can be off by tens of cm⁻¹, and can hide a weak instability. A mode can be low because its atoms are heavy, so these shares needn't show which atom is held most loosely.", "At 600 K its phonons are strongly damped. Heat then also shifts their frequencies, which is left out, and can change the value by a third or more.", "A separate calculation of its harmonic spectrum, by frozen waves, found no imaginary mode at its own wavevectors."]}, "run_times": {"this_property": ["Drawing of randomly displaced supercells: 9 s on 4 vCPUs (AMD EPYC).", "r²SCAN single point, 74 runs: from 13 s (144 atoms, 2 k-points) to 1.7 min (240 atoms, 6 k-points) on 16 vCPUs (AMD EPYC), summing to 38 min.", "r²SCAN DFPT permittivity and Born charges with their ground state (48 atoms, 18 k-points, further k-points of its own for the field's response): 46 s on 16 vCPUs (AMD EPYC).", "phono3py and FourPhonon, phonon Boltzmann transport with three-phonon scattering and randomly sampled four-phonon processes, after a fit of force constants to given forces (48 atoms, 105 three-phonon q-points): 27 min on 16 vCPUs (AMD EPYC).", "Together these used 18 vCPU-hours."]}}